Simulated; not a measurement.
{"step": "CH3CH* → CH2CH* + H*", "face": "tetragonal MoSi₂(110)", "about": "Part of a network of reactions for the thermal atomic layer deposition of MoSi2 on itself. The slab was cut from the crystal at rev-vdW-DF2's lattice (a = 3.215, c = 7.867 Å), and is 6.8 Å thick, with its lowest 50% of atoms held and Mo and Si outermost. In rev-vdW-DF2 its surface energy is 8% above that of the lowest face that was tried, (112), at chemical potentials midway between those of the film's equilibria with its two neighbouring solids. In rev-vdW-DF2's tests of this slab with Cl, CO and an adatom, a finer k-mesh than the energies' moved an energy of adsorption by up to 0.005 eV (0.2%), a wider cell (where the site was the same) by 0.007 eV (0.3%), and more held layers by 0.04 eV (2.1%), where the percentages are of those energies' mean size. The film is taken to be this form of the crystal, though it may grow in another, or be amorphous.", "method": "Plane-wave PAW DFT in our DFT code. rev-vdW-DF2 made the structures and vibrations, from starts that learned potentials proposed, and r²SCAN+rVV10, optB88-vdW and RPBE are single points on those structures. optB88-vdW is close kin to rev-vdW-DF2, so their agreement shows little, and RPBE has no dispersion, so it binds large fragments too weakly. A star marks what is adsorbed. Each fragment is alone in its cell on a clean face, where a film that grows is crowded and rough. Energies are electronic, with no zero-point energy unless they say so. The slab is Mo28Si56, with its lowest 42 atoms held, in a cell of 1.25 nm² by 22.5 Å, with a dipole correction. Its k-mesh is 2×2 shifted for structures and 3×3 for energies, which are extrapolated from a Gaussian smearing of 0.2 eV. Each energy had a search for lower electronic states. rev-vdW-DF2's also tested for a magnet, and the other methods have spin only where it found one. Wavenumbers are with the slab held still, so by the reduced mass the stretch of a bond to one of its atoms is too low, by up to about half where that atom is much the lighter. Reactants and products are each at their lowest found, and apart, from runs that aren't among those timed here. Atoms count as bonded within 1.22 times the sum of their covalent radii plus 0.1 Å, and hollows of different stacking aren't told apart.", "search": "The learned potential PET-MAD began 18 scans and 40 guesses with the bonds half made, and refined the lowest, which it also tried at 24 other places. Another learned potential climbed from 32 copies of the lowest tops. DFT tried 3 of the lowest paths, and a lower one may exist. Moves between sites and conformers are taken to be faster than the step. One calculator jumped between all these structures, which is the likely cause of any warning on its trajectory's energy.", "known_errors": ["Against 15 barriers of small molecules on Ru, Rh, Ir and NiAl, derived from measurements (three are those of functionals that match molecular beams, one of them RPBE), the mean absolute error was 0.41 eV (46% of the mean size) in rev-vdW-DF2, 0.50 (55%) in r²SCAN+rVV10, 0.35 (39%) in optB88-vdW and 0.16 (18%) in RPBE. On average rev-vdW-DF2 put the 7 from the gas 0.56 eV (77%) too low, the 5 splittings on the surface 0.29 eV (31%) too low and the 3 recombinations 0.28 eV (22%) too high. In rev-vdW-DF2, 29 differences between them of over 0.2 eV (0.87 on average) were 58% off, and 86% had the right sign. So rev-vdW-DF2 missed our pass mark (0.2 eV and 25%, with differences under 50% off and 85% right in sign). RPBE met it. Trends between faces are barely tested. No measured case had a halogen, a precursor or a large ligand, or was on Mo or a silicide.", "A random 162 steps were searched again on PET-MAD alone, about three times as hard and from another seed. In rev-vdW-DF2 its top was over 0.1 eV lower (about 14% of a typical barrier) in 24, and that much higher in 11. Only 10 of the lower ones were converged saddles that lead to the products, and those were at most 0.5 eV lower.", "As a test of the program alone, VASP made r²SCAN+rVV10 single points on the same structures for 1099 steps of smaller fragments without spin. Its barriers differed from our DFT code's by a mean 0.004 eV (0.6% of their mean size), and by at most 0.03."], "outcome": "The top is a saddle that was converged on DFT's forces, with a negative curvature along its mode. DFT relaxations from its two sides gave the structures before and after it. Those could stop at 0.05 eV/Å, so either may be a shelf and no true minimum.", "top_above_the_reactants_eV": {"rev-vdW-DF2": 0.56, "r²SCAN+rVV10": 0.66, "optB88-vdW": 0.59, "RPBE": 0.66, "range": "0.10 eV, 16% of their mean size (0.10 eV without RPBE)"}, "reaction_energy_eV": {"rev-vdW-DF2": 0.16, "r²SCAN+rVV10": 0.26, "optB88-vdW": 0.14, "RPBE": 0.28, "range": "0.14 eV, 67% of their mean size (0.12 eV without RPBE)", "signs": "agree"}, "rates": {"about": "By transition-state theory, at kT/h over the highest in free energy of the top and the two sides, with no tunnelling, diffusion or count of equivalent paths. Where two fragments meet, a constant is per site, and is to be multiplied by both coverages. The adsorbate's atoms vibrate harmonically on a rigid slab, with imaginary modes and those under 50 cm⁻¹ raised to that, which understates the entropy of what is loosely bound.", "°C": [200, 300, 400], "forward": {"rev-vdW-DF2_zero_point_change_to_the_top_eV": -0.09, "rev-vdW-DF2_prefactor_over_the_top_at_300_°C_per_s": "2.5e+12", "log10_rate_constant_per_s": {"rev-vdW-DF2": [7.3, 8.2, 8.9], "r²SCAN+rVV10": [6.3, 7.4, 8.1], "optB88-vdW": [6.9, 7.9, 8.6], "RPBE": [6.2, 7.3, 8.1], "range": [1.1, 0.9, 0.8], "range_without_RPBE": [1.0, 0.8, 0.8]}}, "backward": {"rev-vdW-DF2_zero_point_change_to_the_top_eV": 0.03, "rev-vdW-DF2_prefactor_over_the_top_at_300_°C_per_s": "3.2e+12", "log10_rate_constant_per_s": {"rev-vdW-DF2": [7.9, 8.7, 9.2], "r²SCAN+rVV10": [8.0, 8.7, 9.3], "optB88-vdW": [7.3, 8.2, 8.8], "RPBE": [8.1, 8.9, 9.4], "range": [0.8, 0.7, 0.6], "range_without_RPBE": [0.7, 0.5, 0.5]}}}, "in_rev-vdW-DF2": {"apart": {"CH3CH*": "C to 1 Mo and 2 Si; H to 1 Mo", "CH2CH*": "C to 1 Mo and 1 Si; C to 1 Mo", "H*": "H to 1 Mo"}, "along_the_path": {"before": {"eV_against_the_top_on_the_structures_mesh": -0.36, "parting_C3–H4_Å": 1.18, "bonded": "C to 1 Mo and 1 Si; C to 1 Mo; H to 1 Mo"}, "top": {"eV_against_the_top_on_the_structures_mesh": 0.0, "parting_C3–H4_Å": 1.72, "bonded": "C to 1 Mo and 1 Si; C to 1 Mo; H to 1 Mo"}, "after": {"eV_against_the_top_on_the_structures_mesh": -0.21, "parting_C3–H4_Å": 2.44, "bonded": "C to 1 Mo and 1 Si; C to 1 Mo; H to 1 Mo and 1 Si"}}, "at_the_top": {"bonds_to_the_slab_Å": {"C1–Si(s)": [1.89], "C1–Mo(s)": [2.31], "C3–Mo(s)": [2.38], "H4–Mo(s)": [1.76]}, "own_bonds_Å": {"C1–H2": 1.1, "C1–C3": 1.42, "C3–H5": 1.09, "C3–H6": 1.1}, "bader_charge_e": -1.07, "bader_charges_e": {"C1": -0.87, "H2": 0.01, "C3": -0.12, "H4": -0.17, "H5": 0.04, "H6": 0.04}, "work_function_eV": {"clean": 4.45, "with_it": 4.24}, "d_band_centre_of_the_bonded_atoms_when_clean_eV": -0.11, "largest_move_of_a_slab_atom_Å": 0.33, "wavenumbers_cm-1": "747i 159 247 333 453 503 529 799 873 969 1035 1178 1234 1422 1747 2927 2984 3057", "structure_Å": "C1 0.00 0.00 1.68; H2 -0.86 0.57 2.07; C3 1.25 0.29 2.30; H4 2.11 1.53 1.47; H5 2.01 -0.49 2.41; H6 1.23 1.00 3.13; Si(s) -0.50 -1.18 0.29; Mo(s) 1.26 1.00 0.03"}}, "run_times": ["a search for a fragment's poses with the learned potential PET-MAD (90 atoms): 246 s on 16 vCPUs (AMD EPYC).", "a search for a step's saddles with the learned potential PET-MAD (90 atoms): 998 s on 16 vCPUs (AMD EPYC).", "rev-vdW-DF2 search for a saddle and its ends in our DFT code, with the learned potential PET-MAD choosing the steps, 2 runs (90 atoms): 270 to 395 s each on 16 vCPUs (AMD EPYC).", "rev-vdW-DF2 relaxation of a slab in our DFT code (84 atoms): 23 s on 16 vCPUs (AMD EPYC).", "rev-vdW-DF2 single point on a slab in our DFT code, with a search for lower electronic states, 3 runs (84 to 90 atoms): 35 to 355 s each on 16 vCPUs (AMD EPYC, Intel Xeon).", "r²SCAN+rVV10 single point on a slab in our DFT code, with a search for lower electronic states, 2 runs (84 to 90 atoms): 149 to 251 s each on 16 vCPUs (AMD EPYC, Intel Xeon).", "optB88-vdW single point on a slab in our DFT code, with a search for lower electronic states, 2 runs (84 to 90 atoms): 41 to 63 s each on 16 vCPUs (AMD EPYC, Intel Xeon).", "RPBE single point on a slab in our DFT code, with a search for lower electronic states, 2 runs (84 to 90 atoms): 101 to 145 s each on 16 vCPUs (Intel Xeon).", "searches for saddles and their ends with a learned potential, and not DFT (90 atoms): 20 s on one shared H100.", "rev-vdW-DF2 force constants of an adsorbate by finite differences in our DFT code (90 atoms): 802 s on 16 vCPUs (Intel Xeon)."]}